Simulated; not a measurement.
{"formula": "AgZn4In", "space_group": "F-43m", "property": "optical response and colour of a metal", "method": {"name": "r²SCAN", "program": "dft", "known_error": "In our tests on 21 metals, its reflectance near 633 nm missed the measured one by 4 percentage points in the median, but by 19 to 28 in copper, TiN and AuAl₂, and in an earlier test by 38 in VN."}, "notes": ["The spectrum is that of independent particles, without local fields or spin–orbit coupling. The free electrons' damping isn't calculated, but taken as 0.1 eV. The transitions between bands are smeared by 0.1 eV, and their lifetimes, which would smooth peaks and dips, are left out.", "A reflectance is a flat surface's at normal incidence, and the colour is that of its mirror reflection in daylight. They and ε are means over polarisations. The film is free-standing and has that mean ε, and the sunlight is AM1.5G. The sphere is far smaller than the wavelength, and a value for a range is a mean over photon energy.", "The lowest plasmon is taken as the first energy at which ε₁ rises through zero with an ε₂ under 2, or under 5 if that zero is sharp. The strongest peak of energy loss can lie far higher. Over 8 eV ε₁ often grazes zero, so the plasmon can be many eV wide, and another zero could have counted. Its energy hasn't been tested against measurement."], "values": {"unscreened_plasma_energy_of_free_electrons_eV": 6.96, "lowest_plasmon_eV": 11.22, "interband_onset_eV": null, "reflectance_percent": {"450 nm": 84, "550 nm": 85, "633 nm": 85, "650 nm": 85}, "permittivity_at_633_nm": {"ε1": -38, "ε2": 25}, "interband_ε2": {"0.5 eV": 157, "0.75 eV": 145, "1 eV": 117, "1.25 eV": 54, "1.5 eV": 43, "2 eV": 23, "3 eV": 7.5, "5 eV": 1.9}, "plasmonic_quality_−ε1/ε2_at_633_nm": 1.5, "colour_CIELAB": {"L*": 94, "a*": 0, "b*": 1, "C*": 1}, "sunlight_absorbed_by_an_opaque_piece_percent": 15, "daylight_through_a_10_nm_film_percent": 13, "absorption_of_a_small_sphere_in_water_um2_per_um3": {"400 to 700 nm": 5.7, "700 to 1350 nm": 1.4}, "mean_interband_ε2_from_800_to_2500_nm": 104}, "structure": {"cell": {"a": 7.333}, "sites": [["Ag", "4a", 0, 0, 0], ["Zn", "16e", 0.6258, 0.6258, 0.6258], ["In", "4c", 0.25, 0.25, 0.25]], "relaxed_in": "r²SCAN", "starting_structure": "a calculated one from the Alexandria database"}, "ground_state": {"method": "r²SCAN", "program": "dft", "energy_above_hull_meV_per_atom": 79, "magnetic_order": "none"}, "notes_on_the_results": {"notes": ["With the transitions between bands, the lowest plasmon lies at 11.22 eV, where the mean ε₁ rises through zero and ε₂, with the free electrons' part, is 0.94.", "Up to 8 eV, the mean ε₂ of the transitions between bands has a local peak of 161 at 0.6 eV. It is already over 1 at 0.3 eV, the lowest energy that is looked at, so no onset is given. A clear window, in which it stays under 1 just above the plasmon, is looked for only where the plasmon lies under 5 eV.", "The absorption of a small sphere of it in water has no strong, clear peak between 0.5 and 5 eV, but rises to 137 μm² per μm³ by 5 eV. The sphere's plasmon needs ε₁ near −3.5 and a small ε₂."]}, "run_times": {"this_property": ["r²SCAN single point with independent-particle optics (6 atoms, 9×9×9 k-mesh, 72 bands, k·p interpolation between the k-points): 36 s on 4 vCPUs (AMD EPYC)."]}}